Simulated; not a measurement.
{"subject": "Zn₂SnO₄ with Sb on 6.25% of the Zn sites (1.5×10²¹ cm⁻³)", "series": ["Dopants on 6.25% of the Zn sites of Zn₂SnO₄ (1.5×10²¹ cm⁻³)", "Sb on Zn in Zn₂SnO₄"], "host": {"name": "Zn₂SnO₄", "space_group": "P4_122", "conventional_vectors_ang": {"a": [6.133, 0.0, 0.0], "b": [0.0, 6.133, 0.0], "c": [0.0, 0.0, 8.615]}, "about": "Its lattice was relaxed beforehand in our DFT code, with r²SCAN. It's an inverse spinel with its octahedral Zn and Sn ordered.", "conduction_edge_at": "Γ", "valence_edge_at": "0.56 of the way from Γ to Z"}, "cell": {"about": "One neutral dopant in a periodic cell with the undoped lattice, so the dopants form an ordered array, all of them substitutional, with no pairs, clusters or compensating defects. It doesn't show whether so much can be dissolved, or how much of it would be active in a real sample. In particular, one neutral dopant can't form a negative DX centre by taking another's electron.", "formula": "Zn15Sn8O32Sb", "nearest_dopants_apart_ang": 8.7, "vectors_ang": [[6.133, 6.133, 0.0], [-6.133, 6.133, 0.0], [0.0, 6.133, 8.615]]}, "structure": {"method": "r²SCAN in VASP 6.6.1 (our patched build), on a k-mesh of 3×3×3, through Γ, with our own optimiser. PBEsol first relaxed 12 starts with no symmetry in a cell of 56 atoms: the dopant on each of the 2 distinct sites, and on the best one or two, with its neighbours moved out or in, with a bond broken in either of two ways, and shaken. r²SCAN then relaxed the lowest few there, each with the symmetry that it nearly had, and the best once more with no symmetry and a bond stretched. That search was repeated in a cell of 28 atoms, where free electrons cost more, and its best form, if new, was tried too. A form with less symmetry is taken only if it's lower by about 0.03 eV. In r²SCAN, a dopant whose valence differs from the replaced atom's began with a moment, and unless one is given lost it, or was lower without it. A hybrid's own relaxation, which wasn't run, might trap a carrier that this leaves free.", "known_error": "The search can miss a lower form for a dopant with two or more spare electrons. ", "site": "Zn 4c, beside 4 O", "point_group": "2", "keeps_the_site's_symmetry": true, "dopant's_move_ang": 0.05, "bonds_ang": ["O 2.072", "O 2.072", "O 2.194", "O 2.194"], "the_replaced_atom's_bonds_ang": ["O 1.973", "O 1.973", "O 2.016", "O 2.016"], "atoms_near_the_dopant_ang": ["Sb 0.000 0.000 0.000", "O -0.076 -1.721 1.151", "O -1.721 -0.076 -1.151", "O 1.782 -0.111 -1.275", "O -0.112 1.782 1.275", "O 2.911 1.589 0.978", "O 1.589 2.911 -0.978", "O -1.636 2.936 -1.017", "O 2.936 -1.636 1.017", "O 1.300 0.011 3.300", "O 0.011 1.301 -3.300", "Sn -3.075 1.496 -1.100", "Sn 1.496 -3.075 1.101", "O -1.517 -0.009 3.275", "O -0.009 -1.517 -3.275", "Zn -3.066 -1.635 -1.094", "Zn -1.635 -3.066 1.095", "Zn -1.599 -0.238 -3.276", "Zn -0.238 -1.599 3.276", "Sn 3.158 1.480 -1.107", "Sn 1.480 3.158 1.107", "O -3.148 1.597 0.981", "O 1.597 -3.148 -0.980", "Sn 1.541 -0.188 -3.323", "Sn -0.188 1.541 3.323", "O -1.648 -3.127 -1.009", "O -3.127 -1.648 1.009", "Zn 2.971 -0.032 2.174", "Zn -0.032 2.971 -2.174", "Zn 3.238 -1.616 -1.108", "Zn -1.616 3.238 1.108", "Zn -3.129 -0.037 2.146", "Zn -0.037 -3.130 -2.146"], "other_forms": [{"energy_over_it_eV": 0.4, "site": "Zn 4a, beside 6 O", "point_group": "2", "keeps_the_site's_symmetry": true, "dopant's_move_ang": 0.06, "bonds_ang": ["O 2.113", "O 2.113", "O 2.263", "O 2.263", "O 2.438", "O 2.438"]}]}, "lattice_strain": {"method": "r²SCAN in VASP 6.6.1 (our patched build): the doped cell's stress, less the undoped cell's and corrected for the plane waves' cutoff and the forces left on its atoms, over the host's stiffness. This is the strain that would free the cell, to first order, averaged over the dopant's orientations. It includes the free carriers' own effect. The bands below are at the undoped lattice, and the gap's further change is the undoped host's under this strain, in r²SCAN.", "known_error": "Against measured lattices, for 17 dopants in Si, Ge, diamond, GaAs, GaSb and two oxides, the median error in the strain over the dopants' density was 0.25 Å³, or 9%, with every sign right, which passed our check. In those oxides, Nb's in SrTiO₃ was 1% too large, and Sn's in In₂O₃ 37% too small. It has no layered host.", "mean_linear_strain_percent": 0.845, "by_axis_percent": {"across c": 0.762, "along c": 1.011}, "linear_strain_over_the_dopants'_density_ang3": 5.48, "gap's_further_change_eV": -0.11}, "bands": {"method": "Each method is a self-consistent run in VASP 6.6.1 (our patched build) on the structure above, with a Gaussian smearing of 0.08 eV and no spin–orbit coupling. Our own script unfolds its orbitals by projecting them on the host's Bloch states. A doped cell's band edge is where most of the weight of the host's edge state has gone, so the dopant's own states may lie in the gap beyond it. Where the dopant splits degenerate states, an edge or valley is the mean of those that fold onto one k-point of the cell. Changes are from the same cell with no dopant, and an edge's own shift is against the mean potential at the cores of the host's atoms beyond the dopant's neighbours. A share on an atom is that of the weight within all the atoms' spheres. Carriers count as free where over half of their orbital (or 35%, if that gives a whole number of them) lies on the host's few states nearest the edge, or nearly all on its nearest dozen, and the edge itself holds some. Two filled orbitals that share one such state evenly count as one. The plane waves reach 430 eV, with the PAW files O_GW, Sb_GW, Sn_d and Zn_GW. The undoped host's Fermi surface for that many carriers comes from fine k-meshes of its primitive cell, in the same method, at 0 K, and gives the rigid bands' values. The unfolded band's shift and slope at one pair of k-points then give the values with the dopant, and those with the same carriers in a uniform background in its place. Those points lie away from the array's Bragg planes, on HSE06's surface for the nearest of 0.5, 1, 2 or 3 carriers in the cell. An ordered array also slows an orbital just by mixing in the host's states that it folds nearby, as a random alloy wouldn't. So the slope is divided by that which the same mixture of up to 14 of the nearest would have in the rigid bands. The Fermi level and the edges keep the array's repulsion between those states, except among nearly level ones, whose mean is taken. The optical mass is ne²/ε₀ωp², with ωp unscreened, so a measured plasma edge lies lower by about √ε∞. It has no enhancement by phonons. None of these functionals has the carriers' dynamical screening, which narrows a real doped crystal's gap, and only the hybrid has part of their exchange. The absorption edge is the lowest vertical transition that the carriers don't block, whether or not it's allowed, with no excitons or band tails. The band that holds no carriers is taken to shift as its edge does. The array folds host states near the conduction edge onto each other, and the dopant's self-consistent potential mixes them. The scattering potential is the root-mean-square matrix element between those that first become nearly level, about 1.69 eV from the edge and 0.81 Å⁻¹ apart, times the cell's volume. Where a second band is nearly level at the same wavevector, the mean includes the element with it too, which may be zero by symmetry. In the Born approximation the rate of scattering between them goes as its square. It isn't a mobility, and says nothing of scattering between other states. It's left out where the dopant mixes them strongly with further levels. Levels are from the doped cell's valence edge, and their ranges are over the k-points that were run. The dopant's own are the states with over a quarter of their weight on it, within the energies that were looked at.", "known_error": "The masses missed our check against measured plasma energies: for 10 pairs of host and dopant, HSE06's median error was 32%, and the meta-GGAs' 19 to 34%. In HSE06, Mo in In₂O₃ got no mass, and counts as a miss. P in Ge was within 1%, Sn in In₂O₃ about 10% too light, C in GaAs 45% too heavy, and Nb in SrTiO₃ 65% too light. Two labs' masses for Al in ZnO themselves differ by a factor of 1.8. The rise of the absorption edge, or of the Fermi level over the valence edge, missed our check: for 10 donors in oxides and GaN, HSE06's was always above the measured one, by a median of 0.24 eV, or 82%, and the meta-GGAs' by 0.23 to 0.29 eV. It had the right order in 39 of the 41 pairs of one lab's samples that differ by over 0.05 eV. The gap's narrowing by carriers missed our check: for Si in β-Ga₂O₃ and Zn in GaAs, HSE06 gave only about 12% of that inferred from measurements, and the meta-GGAs about 5%. Which of a dopant's carriers are bound, and its own levels, weren't checked against measurements, and one dopant in a cell can't be a mixture of charge states. Mo on 6.25% of In₂O₃'s In sites has no free electrons here in HSE06, though measured Mo-doped films have 2 to 5×10²⁰ cm⁻³. In our tests on F in ZnO and Al in Si, a cutoff of 620 eV with finer grids moved the meta-GGAs' change of gap, Fermi level and mass by at most 1%. For Al in 54 atoms of Si, a finer k-mesh moved HSE06's by 3%, 1% and under 1%. The array's shape matters. For 147 dopants in two shapes of cell, scaled to one concentration, r²SCAN's change of gap differed by a median of 0.012 eV (28% of it), and for one in ten by over 0.04 eV, or more than its own size. Between two shapes of cell, for 120 donors and acceptors in r²SCAN, the dopant's effect on the Fermi level differed by a median of 0.006 eV (2% of its depth), and for one in ten by over 0.04 eV (9%). Its effect on the mass differed by under 4% of the mass for nine in ten. ", "HSE06, a screened hybrid": {"k_mesh": "2×2×2, shifted off Γ", "spin": "It was run without spin.", "outcome": "Each dopant gives 1 free electron to the host's conduction band, or 1.5×10²¹ cm⁻³.", "undoped_gap_eV": 3.226, "gap_change_eV": 0.438, "conduction_edge": {"shift_eV": 0.377, "weight_kept_percent": 66, "on_the_dopant_percent": 9.1, "split_between": [{"shift_eV": -2.175, "weight_percent": 32}, {"shift_eV": 0.377, "weight_percent": 66}]}, "valence_edge": {"shift_eV": -0.061, "weight_kept_percent": 95, "on_the_dopant_percent": 0.1, "split_between": [{"shift_eV": -0.157, "weight_percent": 26}, {"shift_eV": -0.011, "weight_percent": 65}]}, "free_electrons": {"with_the_dopant": {"fermi_level_above_the_conduction_edge_eV": 0.95, "fermi_level_above_the_valence_edge_eV": 4.614, "absorption_edge's_rise_eV": 1.386, "optical_mass_in_electron_masses": 0.501, "unscreened_plasma_energy_eV": 2.06}, "undoped_in_a_uniform_background": {"gap_change_eV": -0.165, "fermi_level_above_the_conduction_edge_eV": 1.439, "absorption_edge's_rise_eV": 1.273, "optical_mass_in_electron_masses": 0.436, "unscreened_plasma_energy_eV": 2.21}, "undoped_with_rigid_bands": {"fermi_level_above_the_conduction_edge_eV": 1.385, "absorption_edge's_rise_eV": 1.383, "optical_mass_in_electron_masses": 0.45, "optical_mass_by_axis": {"across c": 0.456, "along c": 0.439}, "unscreened_plasma_energy_eV": 2.17, "states_at_the_fermi_level_per_eV_cm3": 2.2e+21}}, "band_at_the_fermi_surface": {"slope_over_the_undoped_band's": 0.9, "with_only_the_seven_nearest_put_down_to_the_array": 0.87, "with_the_array's_own_slowing": 0.75, "weight_kept_percent": 81, "on_the_dopant_percent": 6.1, "mostly_in_its_shell": "p", "on_the_replaced_atom_when_undoped_percent": 1.9}, "scattering_potential_for_electrons_eV_ang3": 160.0, "impurity_bands_in_the_gap": [{"range_at_its_few_k_points_eV": [1.11, 1.5], "on_the_dopant_percent": 30, "on_its_neighbours_percent": 48, "can_hold_electrons": 2}], "dopant's_own_levels": [{"shell": "s", "range_at_its_few_k_points_eV": [1.33, 1.5], "on_the_dopant_percent": 30}, {"shell": "p", "range_at_its_few_k_points_eV": [5.77, 6.58], "on_the_dopant_percent": 38}], "energies_looked_at_eV": [-1.1, 7.2], "notes": ["The dopant's effect on the Fermi level's depth is uncertain, as another method's note shows.", "Its k-mesh is too coarse to give a wide band's mean level or filling, and may part one such band into several entries."]}, "r²SCAN, a meta-GGA": {"k_mesh": "4×4×4, shifted off Γ", "spin": "It was run without spin.", "outcome": "Each dopant gives 1 free electron to the host's conduction band, or 1.5×10²¹ cm⁻³.", "undoped_gap_eV": 2.006, "gap_change_eV": 0.638, "conduction_edge": {"shift_eV": 0.581, "weight_kept_percent": 57, "on_the_dopant_percent": 12.0, "split_between": [{"shift_eV": -1.443, "weight_percent": 40}, {"shift_eV": 0.581, "weight_percent": 57}]}, "valence_edge": {"shift_eV": -0.057, "weight_kept_percent": 95, "on_the_dopant_percent": 0.1, "split_between": [{"shift_eV": -0.162, "weight_percent": 24}, {"shift_eV": -0.067, "weight_percent": 11}, {"shift_eV": 0.0, "weight_percent": 57}]}, "free_electrons": {"with_the_dopant": {"fermi_level_above_the_conduction_edge_eV": 0.846, "fermi_level_above_the_valence_edge_eV": 3.49, "absorption_edge's_rise_eV": 1.477, "optical_mass_in_electron_masses": 0.536, "unscreened_plasma_energy_eV": 1.99}, "undoped_in_a_uniform_background": {"gap_change_eV": -0.021, "fermi_level_above_the_conduction_edge_eV": 1.388, "absorption_edge's_rise_eV": 1.361, "optical_mass_in_electron_masses": 0.465, "unscreened_plasma_energy_eV": 2.14}, "undoped_with_rigid_bands": {"fermi_level_above_the_conduction_edge_eV": 1.38, "absorption_edge's_rise_eV": 1.374, "optical_mass_in_electron_masses": 0.467, "optical_mass_by_axis": {"across c": 0.473, "along c": 0.455}, "unscreened_plasma_energy_eV": 2.13, "states_at_the_fermi_level_per_eV_cm3": 2.2e+21}, "rigid_bands'_change_with_spin_orbit_coupling": {"fermi_level's_depth_eV": 0.0, "optical_mass_percent": 0}}, "band_at_the_fermi_surface": {"slope_over_the_undoped_band's": 0.87, "with_only_the_seven_nearest_put_down_to_the_array": 0.84, "with_the_array's_own_slowing": 0.72, "weight_kept_percent": 79, "on_the_dopant_percent": 6.0, "mostly_in_its_shell": "p", "on_the_replaced_atom_when_undoped_percent": 1.9}, "scattering_potential_for_electrons_eV_ang3": 150.0, "impurity_bands_in_the_gap": [{"mean_eV": 1.01, "range_eV": [0.62, 1.1], "filled_percent": 100, "on_the_dopant_percent": 27, "on_its_neighbours_percent": 47, "can_hold_electrons": 2}], "dopant's_own_levels": [{"shell": "s", "lies": "in the gap", "mean_eV": 1.02, "range_eV": [0.86, 1.1], "filled_percent": 100, "on_the_dopant_percent": 27}, {"shell": "p", "lies": "in the conduction band", "mean_eV": 4.79, "range_eV": [4.3, 5.4], "filled_percent": 0, "on_the_dopant_percent": 35}], "energies_looked_at_eV": [-1.1, 6.1], "notes": ["The dopant's effect on the Fermi level's depth is uncertain. Against the uniform background it's -0.54 eV by the sampled k-points, but -0.62 eV by the two cells' own k-meshes, of a depth of 0.85 eV."]}, "TASK, a meta-GGA made for band gaps": {"k_mesh": "4×4×4, shifted off Γ", "spin": "It was run without spin.", "outcome": "Each dopant gives 1 free electron to the host's conduction band, or 1.5×10²¹ cm⁻³.", "undoped_gap_eV": 2.892, "gap_change_eV": 0.451, "conduction_edge": {"shift_eV": 0.392, "weight_kept_percent": 69, "on_the_dopant_percent": 7.5, "split_between": [{"shift_eV": -2.125, "weight_percent": 28}, {"shift_eV": 0.392, "weight_percent": 69}]}, "valence_edge": {"shift_eV": -0.059, "weight_kept_percent": 95, "on_the_dopant_percent": 0.1, "split_between": [{"shift_eV": -0.17, "weight_percent": 21}, {"shift_eV": -0.076, "weight_percent": 11}, {"shift_eV": -0.004, "weight_percent": 59}]}, "free_electrons": {"with_the_dopant": {"fermi_level_above_the_conduction_edge_eV": 0.876, "fermi_level_above_the_valence_edge_eV": 4.219, "absorption_edge's_rise_eV": 1.319, "optical_mass_in_electron_masses": 0.551, "unscreened_plasma_energy_eV": 1.96}, "undoped_in_a_uniform_background": {"gap_change_eV": -0.055, "fermi_level_above_the_conduction_edge_eV": 1.301, "absorption_edge's_rise_eV": 1.237, "optical_mass_in_electron_masses": 0.477, "unscreened_plasma_energy_eV": 2.11}, "undoped_with_rigid_bands": {"fermi_level_above_the_conduction_edge_eV": 1.286, "absorption_edge's_rise_eV": 1.278, "optical_mass_in_electron_masses": 0.483, "optical_mass_by_axis": {"across c": 0.489, "along c": 0.472}, "unscreened_plasma_energy_eV": 2.1, "states_at_the_fermi_level_per_eV_cm3": 2.3e+21}}, "band_at_the_fermi_surface": {"slope_over_the_undoped_band's": 0.88, "with_only_the_seven_nearest_put_down_to_the_array": 0.84, "with_the_array's_own_slowing": 0.73, "weight_kept_percent": 81, "on_the_dopant_percent": 6.2, "mostly_in_its_shell": "p", "on_the_replaced_atom_when_undoped_percent": 1.8}, "scattering_potential_for_electrons_eV_ang3": 150.0, "impurity_bands_in_the_gap": [{"mean_eV": 1.1, "range_eV": [0.83, 1.18], "filled_percent": 100, "on_the_dopant_percent": 28, "on_its_neighbours_percent": 49, "can_hold_electrons": 2}], "dopant's_own_levels": [{"shell": "s", "lies": "in the gap", "mean_eV": 1.1, "range_eV": [0.89, 1.18], "filled_percent": 100, "on_the_dopant_percent": 28}, {"shell": "p", "lies": "in the conduction band", "mean_eV": 5.41, "range_eV": [4.96, 5.95], "filled_percent": 0, "on_the_dopant_percent": 36}], "energies_looked_at_eV": [-1.1, 6.8], "notes": ["The dopant's effect on the Fermi level's depth is uncertain. Against the uniform background it's -0.43 eV by the sampled k-points, but -0.50 eV by the two cells' own k-meshes, of a depth of 0.88 eV."]}, "LAK, a meta-GGA made for gaps and bonding": {"k_mesh": "4×4×4, shifted off Γ", "spin": "It was run without spin.", "outcome": "Each dopant gives 1 free electron to the host's conduction band, or 1.5×10²¹ cm⁻³.", "undoped_gap_eV": 2.263, "gap_change_eV": 0.618, "conduction_edge": {"shift_eV": 0.562, "weight_kept_percent": 61, "on_the_dopant_percent": 11.0, "split_between": [{"shift_eV": -1.588, "weight_percent": 36}, {"shift_eV": 0.562, "weight_percent": 61}]}, "valence_edge": {"shift_eV": -0.056, "weight_kept_percent": 95, "on_the_dopant_percent": 0.1, "split_between": [{"shift_eV": -0.162, "weight_percent": 24}, {"shift_eV": -0.065, "weight_percent": 10}, {"shift_eV": 0.001, "weight_percent": 58}]}, "free_electrons": {"with_the_dopant": {"fermi_level_above_the_conduction_edge_eV": 0.859, "fermi_level_above_the_valence_edge_eV": 3.74, "absorption_edge's_rise_eV": 1.47, "optical_mass_in_electron_masses": 0.531, "unscreened_plasma_energy_eV": 2.0}, "undoped_in_a_uniform_background": {"gap_change_eV": -0.008, "fermi_level_above_the_conduction_edge_eV": 1.366, "absorption_edge's_rise_eV": 1.351, "optical_mass_in_electron_masses": 0.461, "unscreened_plasma_energy_eV": 2.15}, "undoped_with_rigid_bands": {"fermi_level_above_the_conduction_edge_eV": 1.361, "absorption_edge's_rise_eV": 1.355, "optical_mass_in_electron_masses": 0.463, "optical_mass_by_axis": {"across c": 0.469, "along c": 0.45}, "unscreened_plasma_energy_eV": 2.14, "states_at_the_fermi_level_per_eV_cm3": 2.2e+21}}, "band_at_the_fermi_surface": {"slope_over_the_undoped_band's": 0.87, "with_only_the_seven_nearest_put_down_to_the_array": 0.84, "with_the_array's_own_slowing": 0.72, "weight_kept_percent": 80, "on_the_dopant_percent": 6.2, "mostly_in_its_shell": "p", "on_the_replaced_atom_when_undoped_percent": 2.0}, "scattering_potential_for_electrons_eV_ang3": 160.0, "impurity_bands_in_the_gap": [{"mean_eV": 1.08, "range_eV": [0.73, 1.16], "filled_percent": 100, "on_the_dopant_percent": 29, "on_its_neighbours_percent": 47, "can_hold_electrons": 2}], "dopant's_own_levels": [{"shell": "s", "lies": "in the gap", "mean_eV": 1.08, "range_eV": [0.81, 1.16], "filled_percent": 100, "on_the_dopant_percent": 29}, {"shell": "p", "lies": "in the conduction band", "mean_eV": 5.03, "range_eV": [4.55, 5.69], "filled_percent": 0, "on_the_dopant_percent": 36}], "energies_looked_at_eV": [-1.1, 6.4], "notes": ["The dopant's effect on the Fermi level's depth is uncertain. Against the uniform background it's -0.51 eV by the sampled k-points, but -0.58 eV by the two cells' own k-meshes, of a depth of 0.86 eV."]}, "agreement": "The methods agree on the number of free carriers. At the undoped lattice the gap widens in HSE06, r²SCAN, TASK and LAK. Against the rigid bands', the optical mass rises in HSE06, r²SCAN, TASK and LAK."}, "run_times": ["PBEsol relaxation of a doped cell in VASP, 24 runs (28 to 56 atoms): 55 to 730 s each on 8 vCPUs (AMD EPYC, Intel Xeon).", "r²SCAN relaxation of a doped cell in VASP, 6 runs (28 to 56 atoms): 861 to 4,812 s each on 32 vCPUs (AMD EPYC, Intel Xeon).", "r²SCAN relaxation of a doped cell in VASP, 4 runs (28 atoms): 480 to 4,787 s each on 16 vCPUs (AMD EPYC).", "r²SCAN bands of the doped cell in VASP (56 atoms): 1,120 s on 32 vCPUs (Intel Xeon).", "r²SCAN stress of the doped cell in VASP (56 atoms): 992 s on 32 vCPUs (AMD EPYC).", "r²SCAN stress of the undoped cell in VASP (56 atoms): 788 s on 32 vCPUs (AMD EPYC).", "r²SCAN bands of the undoped cell in VASP (56 atoms): 653 s on 32 vCPUs (AMD EPYC).", "r²SCAN bands of the undoped cell with carriers in a uniform background in VASP (56 atoms): 586 s on 32 vCPUs (Intel Xeon).", "TASK bands of the doped cell in VASP (56 atoms): 1,257 s on 32 vCPUs (AMD EPYC).", "TASK bands of the undoped cell in VASP (56 atoms): 487 s on 32 vCPUs (AMD EPYC).", "TASK bands of the undoped cell with carriers in a uniform background in VASP (56 atoms): 807 s on 32 vCPUs (Intel Xeon).", "LAK bands of the doped cell in VASP (56 atoms): 866 s on 32 vCPUs (AMD EPYC).", "LAK bands of the undoped cell in VASP (56 atoms): 460 s on 32 vCPUs (AMD EPYC).", "LAK bands of the undoped cell with carriers in a uniform background in VASP (56 atoms): 578 s on 32 vCPUs (Intel Xeon).", "HSE06 bands of the doped cell in VASP (56 atoms): 5,774 s on 32 vCPUs (Intel Xeon).", "HSE06 bands of the undoped cell in VASP (56 atoms): 4,533 s on 32 vCPUs (AMD EPYC).", "HSE06 bands of the undoped cell with carriers in a uniform background in VASP (56 atoms): 3,535 s on 32 vCPUs (Intel Xeon)."]}